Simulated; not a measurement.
{"subject": "Diffusion of Au along the coincidence interface of Cu(111) with N-terminated TiN(111)", "series": ["Solutes and the host's own atoms diffusing along the coincidence interface of Cu(111) with N-terminated TiN(111), in which the moving element changes", "Diffusion of Au along interfaces of Cu (fcc), in which the liner or cap changes"], "method": "Plane-wave PAW r²SCAN, at a cutoff of 510 eV, with no spin–orbit coupling, zero-point energy, tunnelling or entropy. The periodic cell has 147 sites and one defect, 8.8 Å from its images. Its size is fixed, as are the atoms at its second interface, 14.0 Å away through the Cu and 8.9 Å on the other side. The perfect crystal's cell has 108 sites, and meshes that are about as dense. A learned potential proposed the defect's forms and the hops between them, some of several atoms at once, from 4.5 Å into the Cu, where heights are negative, to 1.0 Å beyond the interface. The guest wasn't tried on the sites of the TiN or inside that, where it may lie lower. An optimiser of ours then relaxed on r²SCAN's forces the forms that might be lowest, and the forms and saddles of the lowest routes, aiming at 0.03 eV/Å, on 6 k-points and with a Gaussian smearing of 0.25 eV. Those runs had no spin. Hops in which atoms pass from site to site in a ring round the cell were left out. Each relaxed hop was traced from end to end, in steps that move no atom by more than about 1 Å, so a short one may have no points but its ends and its top. No frequencies were calculated. Each energy is a single point on 36 k-points, with a search for lower electronic states, extrapolated from a smearing of 0.15 eV. There the program solves a few k-points and interpolates to the rest, and the search's trials take a coarser mesh. The other methods are such single points on r²SCAN's deciding structures, on 36 k-points, scaled to their own volume of Cu: PBEsol (480 eV, lengths × 0.9964) and RPBE (480 eV, lengths × 1.0269). Lengths, charges and moments are r²SCAN's. A route is a chain of hops that carries Au on without end, at least partly along the named direction, and its migration barrier is its highest point over that defect's lowest form. A guest and its vacancy or extra atom travel together, within about half the cell's width, so routes on which they part are left out. Each activation energy counts from the lowest state in its own cell, so where the interface binds the mover it can have a higher one than the crystal and still carry more. An activation energy adds the cost of forming that defect from the lowest state of Au in the same cell, with the host's atoms taken from or given to the perfect crystal.", "known_errors": "In random cases without a gap, a second search, twice as hard and on another potential, changed the easiest direction's value by 0.03 eV on average (2% of the mean value), and by over 0.1 eV in 4 of 32, and the other direction's by 0.02 eV on average (1% of the mean value), and by over 0.1 eV in 3 of 32. In tests, mostly of metals' grain boundaries, a new search in a cell of about twice the area changed the easiest direction's value by 0.15 eV on average (8% of the mean value), and by over 0.1 eV in 7 of 12, and the other direction's by 0.13 eV on average (6% of the mean value), and by over 0.1 eV in 3 of 11. One ordered boundary or interface at 0 K isn't a real one, which is more disordered and has many routes.", "lab_check": "This sort missed its lab check, of activation energies along wires' interfaces. Differences between liners or caps were off by 0.39 eV, or 128% of their measured size. Real liners and caps are often amorphous, and ours are crystals.", "clean_interface": {"method": "r²SCAN", "surface_cells_of_wire_and_partner": [4, 3], "angle_between_their_shortest_lattice_vectors_deg": 30.0, "wire_strain_percent": 0, "partner_principal_strains_percent": [-2.4, -2.4], "wire_thickness_A": 14.0, "partner_thickness_A": 8.9, "wire_atoms_in_a_full_layer": 12, "wire_atoms_added_at_the_interface": 0, "wires_outer_layers": [{"atoms": 12, "spacing_from_the_partners_first_layer_A": 1.69}], "pairs_across_the_interface": {"Cu-N": {"shortest_A": 1.9, "within_2.44_A": {"pairs_per_nm2": 31.6, "mean_A": 2.13}}, "Cu-Ti": {"shortest_A": 2.81, "within_3.5_A": {"pairs_per_nm2": 27.1, "mean_A": 3.06}}}, "work_of_separation_J_m2": 2.07, "work_of_parting_one_layer_within_the_wire_J_m2": 3.47, "found_by": "learned potentials' searches over translations and the number of the wire's atoms, with the lowest forms relaxed in r²SCAN. The orientation and termination were chosen, and the interface was kept sharp."}, "in_the_perfect_crystal": [{"defect": "Au on a site", "searched": {"PET-MAD": {"starts": 5, "forms": 1}, "r²SCAN": {"forms": 1}}, "forms": [{"form": "A", "Au": {"neighbours_A": {"Cu": [2.59, 2.59, 2.59, 2.6, 2.6, 2.6, 2.6, 2.6, 2.6, 2.6, 2.6, 2.6]}, "next_atom_beyond_those_A": 3.58, "Voronoi_volume_A3": 12.4, "from_the_nearest_Cu_site_A": 0.0, "Bader_charge_e": -0.59}, "over_the_lowest_form_eV": {"r²SCAN": 0.0}}], "lowest_form_over_the_lowest_state_of_Au_here_eV": {"r²SCAN": 0.0, "PBEsol": 0.0, "RPBE": 0.0}}, {"defect": "Au in place of Cu, with one Cu vacancy", "searched": {"PET-MAD": {"starts": 20, "forms": 8, "paths": 19}, "r²SCAN": {"forms": 2, "paths": 2, "further_tops_looked_at": 3}}, "forms": [{"form": "A", "Au": {"neighbours_A": {"Cu": [2.55, 2.55, 2.55, 2.55, 2.59, 2.59, 2.63, 2.63, 2.63, 2.63, 2.67]}, "next_atom_beyond_those_A": 3.47, "Voronoi_volume_A3": 13.5, "from_the_nearest_Cu_site_A": 0.12, "Bader_charge_e": -0.56}, "emptiest_Cu_site_before_it_was_emptied": {"neighbours_A": {"Cu": [2.53, 2.53, 2.53, 2.53, 2.53, 2.53, 2.53, 2.53, 2.53, 2.53, 2.53, 2.53]}, "next_atom_beyond_those_A": 3.58, "Voronoi_volume_A3": 11.4}, "nearest_atom_to_that_site_now_A": 2.41, "Au_to_that_A": 2.41, "over_the_lowest_form_eV": {"r²SCAN": 0.0}}, {"form": "B", "Au": {"neighbours_A": {"Cu": [2.58, 2.59, 2.59, 2.59, 2.59, 2.59, 2.59, 2.59, 2.6, 2.6, 2.6, 2.6]}, "next_atom_beyond_those_A": 3.58, "Voronoi_volume_A3": 12.3, "from_the_nearest_Cu_site_A": 0.02, "Bader_charge_e": -0.61}, "emptiest_Cu_site_before_it_was_emptied": {"neighbours_A": {"Cu": [2.53, 2.53, 2.53, 2.53, 2.53, 2.53, 2.53, 2.53, 2.53, 2.53, 2.53, 2.53]}, "next_atom_beyond_those_A": 3.58, "Voronoi_volume_A3": 11.4}, "nearest_atom_to_that_site_now_A": 2.49, "Au_to_that_A": 3.56, "over_the_lowest_form_eV": {"r²SCAN": 0.16}}], "lowest_form_over_the_lowest_state_of_Au_here_eV": {"r²SCAN": 0.99, "PBEsol": 1.1, "RPBE": 0.87}, "main_hops": [{"hop": 1, "between_forms": ["A", "B"], "atoms_that_move_A": [["Cu", 2.47]], "Cu_at_the_top": {"neighbours_A": {"Cu": [2.33, 2.33, 2.37, 2.37, 2.65, 2.69, 2.83], "Au": [2.7]}, "next_atom_beyond_those_A": 3.25, "Voronoi_volume_A3": 14.5, "Bader_charge_e": 0.12}, "top_over_its_two_ends_eV": {"r²SCAN": [0.81, 0.65]}, "top_over_the_lowest_form_eV": {"r²SCAN": 0.81}}, {"hop": 2, "between_forms": ["A", "A"], "atoms_that_move_A": [["Au", 2.3]], "Au_at_the_top": {"neighbours_A": {"Cu": [2.44, 2.44, 2.45, 2.45, 2.75, 2.75, 2.76, 2.76]}, "next_atom_beyond_those_A": 3.31, "Voronoi_volume_A3": 15.3, "Bader_charge_e": -0.45}, "top_over_its_two_ends_eV": {"r²SCAN": [0.81, 0.81]}, "top_over_the_lowest_form_eV": {"r²SCAN": 0.81}}], "lowest_route_in_any_direction": {"hops_in_a_repeat": 7, "repeat_A": 2.53, "highest_hop": 2, "migration_barrier_eV": {"r²SCAN": 0.81, "PBEsol": 0.83, "RPBE": 0.7}}}, {"defect": "Au as an interstitial, or on a site beside an interstitial Cu atom", "not_calculated": "The learned potential put this defect's forms, and any routes that it found, over 1 eV above another's."}], "at_the_interface": [{"defect": "Au on a site", "searched": {"PET-MAD": {"starts": 20, "forms": 4}, "r²SCAN": {"forms": 2}}, "forms": [{"form": "A", "Au": {"height_A": -2.83, "neighbours_A": {"Cu": [2.59, 2.59, 2.59, 2.59, 2.59, 2.59, 2.59, 2.59, 2.59, 2.63, 2.63, 2.63]}, "next_atom_beyond_those_A": 3.47, "Voronoi_volume_A3": 12.4, "from_the_nearest_Cu_site_A": 0.03, "Bader_charge_e": -0.58}, "over_the_lowest_form_eV": {"r²SCAN": 0.0}}, {"form": "B", "Au": {"height_A": -2.9, "neighbours_A": {"Cu": [2.52, 2.57, 2.57, 2.59, 2.59, 2.59, 2.6, 2.6, 2.61, 2.61, 2.62, 2.63]}, "next_atom_beyond_those_A": 3.56, "Voronoi_volume_A3": 12.3, "from_the_nearest_Cu_site_A": 0.02, "Bader_charge_e": -0.58}, "over_the_lowest_form_eV": {"r²SCAN": 0.07}}], "lowest_form_over_the_lowest_state_of_Au_here_eV": {"r²SCAN": 0.0, "PBEsol": 0.0, "RPBE": 0.0}}, {"defect": "Au in place of Cu, with one Cu vacancy", "searched": {"PET-MAD": {"starts": 96, "forms": 62, "paths": 163}, "r²SCAN": {"forms": 12, "paths": 12, "further_tops_looked_at": 2}}, "forms": [{"form": "A", "Au": {"height_A": -2.75, "neighbours_A": {"Cu": [2.55, 2.56, 2.56, 2.56, 2.58, 2.59, 2.61, 2.62, 2.66, 2.66, 2.7]}, "next_atom_beyond_those_A": 3.36, "Voronoi_volume_A3": 13.5, "from_the_nearest_Cu_site_A": 0.12, "Bader_charge_e": -0.55}, "emptiest_Cu_site_before_it_was_emptied": {"height_A": -0.81, "neighbours_A": {"N": [2.17, 2.18]}, "next_atom_beyond_those_A": 2.51, "Voronoi_volume_A3": 10.9}, "nearest_atom_to_that_site_now_A": 2.19, "Au_to_that_A": 2.4, "over_the_lowest_form_eV": {"r²SCAN": 0.0}}, {"form": "B", "Au": {"height_A": -2.83, "neighbours_A": {"Cu": [2.49, 2.54, 2.56, 2.56, 2.6, 2.61, 2.61, 2.62, 2.62, 2.64, 2.65]}, "next_atom_beyond_those_A": 3.42, "Voronoi_volume_A3": 13.3, "from_the_nearest_Cu_site_A": 0.11, "Bader_charge_e": -0.55}, "emptiest_Cu_site_before_it_was_emptied": {"height_A": -0.81, "neighbours_A": {"N": [2.17, 2.18]}, "next_atom_beyond_those_A": 2.51, "Voronoi_volume_A3": 10.9}, "nearest_atom_to_that_site_now_A": 2.19, "Au_to_that_A": 2.44, "over_the_lowest_form_eV": {"r²SCAN": 0.08}}, {"form": "C", "Au": {"height_A": -1.01, "neighbours_A": {"N": [2.2, 2.66], "Cu": [2.45, 2.52, 2.56, 2.56, 2.57, 2.63, 2.69, 2.78]}, "next_atom_beyond_those_A": 3.03, "Voronoi_volume_A3": 13.1, "from_the_nearest_Cu_site_A": 0.43, "Bader_charge_e": -0.19}, "emptiest_Cu_site_before_it_was_emptied": {"height_A": -0.81, "neighbours_A": {"N": [2.17, 2.18]}, "next_atom_beyond_those_A": 2.51, "Voronoi_volume_A3": 10.9}, "nearest_atom_to_that_site_now_A": 2.21, "Au_to_that_A": 2.25, "over_the_lowest_form_eV": {"r²SCAN": 0.76}}, {"form": "D", "Au": {"height_A": -1.01, "neighbours_A": {"N": [2.17, 2.74], "Cu": [2.44, 2.53, 2.54, 2.56, 2.6, 2.68, 2.71, 2.82]}, "next_atom_beyond_those_A": 3.05, "Voronoi_volume_A3": 13.4, "from_the_nearest_Cu_site_A": 0.52, "Bader_charge_e": -0.19}, "emptiest_Cu_site_before_it_was_emptied": {"height_A": -0.81, "neighbours_A": {"N": [2.17, 2.18]}, "next_atom_beyond_those_A": 2.51, "Voronoi_volume_A3": 10.9}, "nearest_atom_to_that_site_now_A": 2.17, "Au_to_that_A": 2.17, "over_the_lowest_form_eV": {"r²SCAN": 0.76}}, {"form": "E", "Au": {"height_A": -1.01, "neighbours_A": {"N": [2.19, 2.7], "Cu": [2.48, 2.51, 2.52, 2.55, 2.6, 2.62, 2.71, 2.8]}, "next_atom_beyond_those_A": 3.05, "Voronoi_volume_A3": 13.2, "from_the_nearest_Cu_site_A": 0.47, "Bader_charge_e": -0.2}, "emptiest_Cu_site_before_it_was_emptied": {"height_A": -0.81, "neighbours_A": {"N": [2.17, 2.18]}, "next_atom_beyond_those_A": 2.51, "Voronoi_volume_A3": 10.9}, "nearest_atom_to_that_site_now_A": 2.21, "Au_to_that_A": 2.21, "over_the_lowest_form_eV": {"r²SCAN": 0.78}}, {"form": "F", "Au": {"height_A": -1.03, "neighbours_A": {"N": [2.43, 2.43], "Cu": [2.5, 2.51, 2.52, 2.59, 2.59, 2.59, 2.6, 2.67, 2.68]}, "next_atom_beyond_those_A": 3.03, "Voronoi_volume_A3": 12.2, "from_the_nearest_Cu_site_A": 0.22, "Bader_charge_e": -0.25}, "emptiest_Cu_site_before_it_was_emptied": {"height_A": -0.81, "neighbours_A": {"N": [2.17, 2.18]}, "next_atom_beyond_those_A": 2.51, "Voronoi_volume_A3": 10.9}, "nearest_atom_to_that_site_now_A": 2.2, "Au_to_that_A": 5.05, "over_the_lowest_form_eV": {"r²SCAN": 0.93}}], "lowest_form_over_the_lowest_state_of_Au_here_eV": {"r²SCAN": 0.1, "PBEsol": 0.3, "RPBE": 0.04}, "main_hops": [{"hop": 1, "between_forms": ["D", "C"], "atoms_that_move_A": [["Au", 1.84]], "Au_at_the_top": {"height_A": -1.05, "neighbours_A": {"N": [2.07], "Cu": [2.36, 2.46, 2.49, 2.7, 2.71]}, "next_atom_beyond_those_A": 3.16, "Voronoi_volume_A3": 14.8, "Bader_charge_e": -0.14}, "top_over_its_two_ends_eV": {"r²SCAN": [0.35, 0.35]}, "top_over_the_lowest_form_eV": {"r²SCAN": 1.11}}, {"hop": 2, "between_forms": ["C", "F"], "atoms_that_move_A": [["Cu", 2.42]], "Cu_at_the_top": {"height_A": -0.96, "neighbours_A": {"N": [1.9]}, "next_atom_beyond_those_A": 2.29, "Voronoi_volume_A3": 13.6, "Bader_charge_e": 0.31}, "top_over_its_two_ends_eV": {"r²SCAN": [0.46, 0.29]}, "top_over_the_lowest_form_eV": {"r²SCAN": 1.22}}, {"hop": 3, "between_forms": ["D", "C"], "atoms_that_move_A": [["Cu", 3.09]], "Cu_at_the_top": {"height_A": -0.93, "neighbours_A": {"N": [1.91], "Cu": [2.29, 2.36, 2.65, 2.66], "Au": [2.47]}, "next_atom_beyond_those_A": 3.0, "Voronoi_volume_A3": 13.9, "Bader_charge_e": 0.37}, "top_over_its_two_ends_eV": {"r²SCAN": [0.5, 0.5]}, "top_over_the_lowest_form_eV": {"r²SCAN": 1.26}}, {"hop": 4, "between_forms": ["one that isn't listed", "one that isn't listed"], "atoms_that_move_A": [["Cu", 2.37]], "Cu_at_the_top": {"height_A": -0.92, "neighbours_A": {"N": [1.89]}, "next_atom_beyond_those_A": 2.31, "Voronoi_volume_A3": 13.7, "Bader_charge_e": 0.32}, "top_over_the_lowest_form_eV": {"r²SCAN": 1.26}}, {"hop": 5, "between_forms": ["E", "F"], "atoms_that_move_A": [["Cu", 2.42]], "Cu_at_the_top": {"height_A": -0.89, "neighbours_A": {"N": [1.91]}, "next_atom_beyond_those_A": 2.3, "Voronoi_volume_A3": 13.6, "Bader_charge_e": 0.33}, "top_over_its_two_ends_eV": {"r²SCAN": [0.51, 0.36]}, "top_over_the_lowest_form_eV": {"r²SCAN": 1.29}}], "lowest_route_along_[-101]": {"hops_in_a_repeat": 16, "repeat_A": {"[-101]": 5.06, "[1-21]": 0.0}, "highest_hop": 5, "migration_barrier_eV": {"r²SCAN": 1.29, "PBEsol": 1.41, "RPBE": 0.99}}, "lowest_route_along_[1-21]": {"hops_in_a_repeat": 16, "repeat_A": {"[-101]": 2.53, "[1-21]": 4.38}, "highest_hop": 5, "migration_barrier_eV": {"r²SCAN": 1.29, "PBEsol": 1.41, "RPBE": 0.99}}}, {"defect": "Au as an interstitial, or on a site beside an interstitial Cu atom", "not_calculated": "The learned potential put this defect's forms, and any routes that it found, over 1 eV above another's."}], "result": {"in the perfect crystal": {"carried_in_r²SCAN_by": "Au in place of Cu, with one Cu vacancy", "activation_energy_eV": {"r²SCAN": 1.79, "PBEsol": 1.93, "RPBE": 1.57}}, "along [-101]": {"carried_in_r²SCAN_by": "Au in place of Cu, with one Cu vacancy", "activation_energy_eV": {"r²SCAN": 1.4, "PBEsol": 1.71, "RPBE": 1.03}}, "along [1-21]": {"carried_in_r²SCAN_by": "Au in place of Cu, with one Cu vacancy", "activation_energy_eV": {"r²SCAN": 1.4, "PBEsol": 1.71, "RPBE": 1.03}}, "segregation_energy_eV_negative_if_bound": {"r²SCAN": 0.01, "PBEsol": -0.03, "RPBE": -0.05}, "easiest_top_over_the_lowest_state_in_the_perfect_crystal_eV": {"r²SCAN": 1.4, "PBEsol": 1.67, "RPBE": 0.97}, "easiest_direction_less_the_perfect_crystal_eV": {"r²SCAN": -0.4, "PBEsol": -0.22, "RPBE": -0.54}, "agreement": "The methods agree on the sign. In r²SCAN, PBEsol and RPBE the activation energy is lower along the interface. They span 0.32 eV, or 59% of the largest.", "with_the_segregation_energy_counted": {"about": "That difference plus the segregation energy is the change in the activation energy of the flux of Au, while it's dilute and in equilibrium with the perfect crystal. A strongly bound one soon fills its sites, and then gains less.", "easiest_direction_less_the_perfect_crystal_eV": {"r²SCAN": -0.39, "PBEsol": -0.26, "RPBE": -0.59}, "agreement": "The methods agree on the sign. In r²SCAN, PBEsol and RPBE that flux has a lower activation energy along the interface. They span 0.33 eV, or 56% of the largest."}, "log10_rates": {"about": "The common logarithm of (kT/h) exp(−E/kT), per second, with that activation energy as E. The prefactor is assumed, and entropies and correlation are left out, so it may be off by a few powers of ten.", "at_100_C": {"easiest direction": {"r²SCAN": -6.0, "PBEsol": -10.2, "RPBE": -1.0, "spread": 9.2}, "perfect crystal": {"r²SCAN": -11.3, "PBEsol": -13.2, "RPBE": -8.3, "spread": 4.9}}, "at_400_C": {"easiest direction": {"r²SCAN": 2.7, "PBEsol": 0.3, "RPBE": 5.4, "spread": 5.1}, "perfect crystal": {"r²SCAN": -0.3, "PBEsol": -1.3, "RPBE": 1.4, "spread": 2.7}}}}, "structures": {"of": "Au in place of Cu, with one Cu vacancy, at the interface, relaxed in r²SCAN", "cell_A": [[7.5849, 4.3791, 0.0], [-7.5849, 4.3791, 0.0], [0.0, 0.0, 22.9093]], "interface_at_z_A": 11.45, "symbols": "Ti Ti Ti N N N Ti Ti Ti N N N Ti Ti Ti N N N Cu Cu Cu Cu Cu Cu Cu Cu Cu Cu Cu Cu N N N Ti Ti Ti N N N Ti Ti Ti N N N N N N Ti Ti Ti N N N Ti Ti Ti N N N N N N Ti Ti Ti N N N Ti Ti Ti N N N Cu Cu Cu Cu Cu Cu Cu Cu Cu Cu Cu Cu Cu Cu Cu Cu Cu Cu Cu Cu Cu Cu Cu Cu Cu Cu Cu Cu Cu Cu Cu Cu Cu Cu Cu Cu Cu Cu Cu Cu Cu Cu Cu Cu Cu Cu Cu Cu Cu Cu Cu Cu Cu Cu Cu Cu Cu Cu Cu Cu Cu Cu Cu Cu Cu Cu Cu Cu Cu Cu Au", "lowest_form_A": [[1.69, 2.92, 18.44], [1.68, 0.01, 18.44], [4.21, 1.46, 18.44], [-0.0, 2.92, 19.38], [5.05, 0.01, 19.52], [2.52, 1.47, 19.52], [-0.84, 7.3, 18.44], [-0.85, 4.39, 18.44], [1.68, 5.84, 18.44], [-2.53, 7.3, 19.38], [2.52, 4.38, 19.52], [-0.0, 5.84, 19.52], [4.22, 7.3, 18.44], [4.21, 4.39, 18.44], [6.73, 5.84, 18.44], [2.52, 7.3, 19.38], [7.58, 4.38, 19.52], [5.05, 5.84, 19.52], [-0.0, 2.92, 21.28], [1.27, 0.71, 21.13], [3.8, 0.76, 21.13], [2.5, 2.93, 21.13], [-2.53, 7.3, 21.28], [-1.26, 5.09, 21.13], [1.27, 5.14, 21.13], [-0.03, 7.31, 21.13], [2.52, 7.3, 21.28], [3.8, 5.09, 21.13], [6.33, 5.14, 21.13], [5.03, 7.31, 21.13], [0.0, 2.92, 12.39], [5.06, -0.0, 12.27], [2.52, 1.43, 12.29], [3.37, 0.0, 13.38], [0.86, 1.46, 13.34], [3.34, 2.92, 13.24], [1.68, 0.0, 14.67], [4.21, 1.47, 14.66], [1.69, 2.93, 14.65], [2.53, 1.47, 15.89], [-0.01, 2.93, 15.89], [5.06, 0.0, 15.9], [0.84, 1.46, 17.11], [3.36, 2.93, 17.12], [3.37, 0.01, 17.12], [-2.53, 7.3, 12.38], [2.52, 4.41, 12.25], [-0.01, 5.84, 12.26], [0.86, 4.39, 13.31], [-1.68, 5.84, 13.34], [0.84, 7.3, 13.34], [-0.84, 4.39, 14.66], [1.68, 5.84, 14.66], [-0.85, 7.3, 14.66], [-0.01, 5.84, 15.89], [-2.54, 7.3, 15.88], [2.53, 4.38, 15.88], [-1.69, 5.84, 17.12], [0.84, 7.3, 17.12], [0.84, 4.38, 17.11], [2.53, 7.3, 12.4], [7.58, 4.38, 12.26], [5.06, 5.84, 12.27], [5.9, 4.39, 13.35], [3.38, 5.84, 13.34], [5.9, 7.3, 13.34], [4.21, 4.38, 14.65], [6.74, 5.84, 14.66], [4.22, 7.3, 14.67], [5.06, 5.85, 15.89], [2.53, 7.3, 15.9], [7.58, 4.38, 15.89], [3.37, 5.84, 17.12], [5.9, 7.3, 17.12], [5.9, 4.38, 17.12], [1.26, 2.19, 0.31], [2.53, 0.02, 0.31], [5.05, 0.01, 0.27], [3.77, 2.2, 0.31], [2.52, 1.47, 2.38], [1.26, 3.66, 2.36], [-1.27, 3.66, 2.37], [-0.01, 1.46, 2.36], [1.26, 0.74, 4.43], [-0.01, 2.93, 4.43], [2.52, 2.93, 4.43], [3.79, 0.74, 4.43], [2.52, -0.0, 6.48], [1.24, 2.21, 6.48], [3.8, 2.21, 6.48], [5.05, 0.01, 6.49], [1.23, 3.72, 8.53], [-0.06, 1.45, 8.56], [-1.27, 3.66, 8.56], [3.78, 0.72, 10.78], [1.24, 0.73, 10.76], [0.02, 2.91, 10.5], [-1.26, 6.56, 0.31], [-0.0, 4.4, 0.31], [2.52, 4.38, 0.27], [1.25, 6.58, 0.32], [-0.01, 5.85, 2.38], [-1.26, 8.04, 2.36], [-3.8, 8.04, 2.37], [-2.54, 5.84, 2.36], [-1.28, 5.12, 4.42], [-2.53, 7.31, 4.43], [-0.0, 7.31, 4.43], [1.26, 5.12, 4.43], [-0.02, 4.4, 6.48], [-1.26, 6.58, 6.49], [1.26, 6.58, 6.5], [2.52, 4.4, 6.48], [-1.26, 8.03, 8.56], [0.0, 5.84, 8.61], [-2.48, 5.83, 8.56], [-3.78, 8.11, 8.54], [0.01, 7.27, 10.66], [1.28, 5.04, 10.66], [-1.26, 5.11, 10.66], [-2.58, 7.28, 10.49], [3.79, 6.56, 0.32], [5.06, 4.4, 0.31], [7.58, 4.39, 0.27], [6.3, 6.58, 0.32], [5.05, 5.85, 2.38], [3.79, 8.04, 2.37], [1.26, 8.04, 2.37], [2.52, 5.84, 2.37], [3.79, 5.12, 4.43], [2.52, 7.3, 4.43], [5.05, 7.31, 4.43], [6.32, 5.12, 4.43], [5.07, 4.4, 6.49], [3.79, 6.58, 6.5], [6.3, 6.58, 6.5], [7.58, 4.39, 6.49], [3.83, 8.01, 8.58], [5.04, 5.84, 8.62], [2.52, 5.84, 8.56], [1.23, 8.01, 8.57], [5.08, 7.27, 10.67], [6.28, 5.07, 10.66], [3.74, 5.06, 10.68], [2.53, 7.28, 10.51], [2.52, 1.52, 8.7]], "top_of_the_easiest_route_A": [[1.69, 2.92, 18.44], [1.68, 0.01, 18.44], [4.21, 1.46, 18.44], [-0.0, 2.92, 19.38], [5.05, 0.01, 19.52], [2.52, 1.47, 19.52], [-0.84, 7.3, 18.44], [-0.85, 4.39, 18.44], [1.68, 5.84, 18.44], [-2.53, 7.3, 19.38], [2.52, 4.38, 19.52], [-0.0, 5.84, 19.52], [4.22, 7.3, 18.44], [4.21, 4.39, 18.44], [6.73, 5.84, 18.44], [2.52, 7.3, 19.38], [7.58, 4.38, 19.52], [5.05, 5.84, 19.52], [-0.0, 2.92, 21.28], [1.27, 0.71, 21.13], [3.8, 0.76, 21.13], [2.5, 2.93, 21.13], [-2.53, 7.3, 21.28], [-1.26, 5.09, 21.13], [1.27, 5.14, 21.13], [-0.03, 7.31, 21.13], [2.52, 7.3, 21.28], [3.8, 5.09, 21.13], [6.33, 5.14, 21.13], [5.03, 7.31, 21.13], [0.01, 2.92, 12.38], [5.07, 0.01, 12.26], [2.53, 1.42, 12.34], [3.39, -0.0, 13.35], [0.86, 1.46, 13.37], [3.38, 2.91, 13.34], [1.68, -0.0, 14.67], [4.22, 1.46, 14.67], [1.69, 2.92, 14.68], [2.53, 1.46, 15.9], [-0.0, 2.93, 15.9], [5.06, 0.0, 15.9], [0.84, 1.46, 17.12], [3.37, 2.92, 17.12], [3.37, 0.01, 17.12], [-2.52, 7.3, 12.38], [2.56, 4.39, 12.36], [-0.02, 5.83, 12.29], [0.86, 4.39, 13.32], [-1.67, 5.84, 13.34], [0.83, 7.31, 13.28], [-0.84, 4.39, 14.67], [1.68, 5.84, 14.67], [-0.84, 7.31, 14.66], [0.0, 5.85, 15.89], [-2.53, 7.3, 15.9], [2.53, 4.38, 15.9], [-1.68, 5.84, 17.12], [0.84, 7.3, 17.12], [0.84, 4.39, 17.12], [2.54, 7.29, 12.39], [7.59, 4.42, 12.27], [5.06, 5.85, 12.28], [5.92, 4.39, 13.31], [3.38, 5.83, 13.38], [5.91, 7.3, 13.33], [4.22, 4.38, 14.68], [6.74, 5.84, 14.67], [4.22, 7.3, 14.68], [5.06, 5.85, 15.9], [2.53, 7.31, 15.9], [7.58, 4.38, 15.89], [3.37, 5.84, 17.12], [5.9, 7.3, 17.12], [5.9, 4.38, 17.12], [1.25, 2.19, 0.31], [2.52, 0.02, 0.31], [5.04, 0.01, 0.26], [3.76, 2.2, 0.3], [2.5, 1.47, 2.36], [1.24, 3.67, 2.34], [-1.3, 3.66, 2.35], [-0.02, 1.46, 2.35], [1.24, 0.74, 4.41], [-0.04, 2.93, 4.38], [2.49, 2.94, 4.39], [3.75, 0.74, 4.41], [2.48, 0.01, 6.49], [1.22, 2.2, 6.43], [3.74, 2.21, 6.45], [5.0, 0.02, 6.46], [1.14, 3.7, 8.37], [2.45, 1.46, 8.54], [-0.04, 1.46, 8.55], [-1.33, 3.68, 8.51], [3.71, 0.87, 10.67], [1.2, 0.73, 10.69], [-0.07, 2.99, 10.48], [-1.27, 6.57, 0.31], [-0.01, 4.4, 0.3], [2.51, 4.39, 0.26], [1.24, 6.58, 0.31], [-0.03, 5.85, 2.36], [-1.28, 8.04, 2.35], [-3.82, 8.05, 2.34], [-2.56, 5.85, 2.34], [-1.32, 5.13, 4.39], [-2.57, 7.32, 4.39], [-0.03, 7.31, 4.42], [1.23, 5.13, 4.4], [-0.07, 4.4, 6.39], [-1.33, 6.6, 6.43], [1.23, 6.58, 6.49], [2.49, 4.42, 6.44], [-1.27, 8.05, 8.52], [-0.13, 5.84, 8.43], [-2.6, 5.87, 8.52], [-3.76, 8.11, 8.41], [0.69, 6.27, 10.56], [-1.39, 5.16, 10.6], [-2.49, 7.37, 10.48], [3.78, 6.57, 0.31], [5.05, 4.4, 0.31], [7.57, 4.38, 0.26], [6.29, 6.58, 0.31], [5.04, 5.85, 2.37], [3.77, 8.04, 2.36], [1.24, 8.04, 2.36], [2.5, 5.85, 2.35], [3.76, 5.13, 4.41], [2.5, 7.31, 4.43], [5.03, 7.31, 4.42], [6.3, 5.12, 4.41], [5.04, 4.42, 6.44], [3.76, 6.57, 6.51], [6.29, 6.58, 6.48], [7.57, 4.39, 6.48], [3.77, 8.07, 8.53], [5.04, 5.87, 8.6], [2.44, 5.84, 8.63], [1.2, 8.0, 8.62], [5.1, 7.38, 10.64], [6.35, 5.09, 10.65], [3.84, 5.28, 10.69], [2.66, 7.45, 10.51], [2.45, 3.21, 10.43]]}, "run_times": ["search for forms and paths on the learned potential PET-MAD, 15 runs (107 to 147 atoms): 2 to 2,734 s each on 8 vCPUs (AMD EPYC, Intel Xeon).", "search for forms and paths on the learned potential PET-MAD, 2 runs (146 to 148 atoms): 905 to 4,666 s each on 16 vCPUs (Intel Xeon).", "force constants on the learned potential PET-MAD, from which DFT's optimiser starts, 9 runs (146 to 147 atoms): 49 to 303 s each on 8 vCPUs (AMD EPYC, Intel Xeon).", "r²SCAN relaxations of forms, paths and saddles in the DFT code, 12 runs (146 to 147 atoms): 14 to 106 s each on one H100.", "r²SCAN single point, with a search for lower electronic states, in the DFT code, 20 runs (107 to 147 atoms): 38 to 64 s each on one H100.", "PBEsol stresses of the perfect crystal, for its lattice, in the DFT code (1 atoms): 4 s on 16 vCPUs (AMD EPYC).", "PBEsol single point, with a search for lower electronic states, in the DFT code, 10 runs (107 to 147 atoms): 22 to 36 s each on one H100.", "RPBE stresses of the perfect crystal, for its lattice, in the DFT code (1 atoms): 5 s on 16 vCPUs (AMD EPYC).", "RPBE single point, with a search for lower electronic states, in the DFT code, 10 runs (107 to 147 atoms): 25 to 44 s each on one H100.", "r²SCAN relaxations of forms, paths and saddles in the DFT code, 6 runs (107 to 108 atoms): 215 to 519 s each on 8 vCPUs (AMD EPYC 9755)."]}